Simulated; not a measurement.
{"formula": "AcHBrCl", "space_group": "R3m", "property": "effective masses", "method": {"name": "r²SCAN+rVV10 without spin–orbit coupling or phonons, as the bare bands' conductivity masses, averaged over each edge's carriers at 300 K", "program": "The DFT code and BoltzTraP2 26.3.1", "known_error": "In our tests against HSE06 with spin–orbit coupling, r²SCAN's mean masses were 8% off for the electrons of 12 semiconductors and 13% off for the holes of nine, which were mostly too light."}, "notes": ["A carrier's mass is the harmonic mean over directions.", "The distance to the next band is the least at one k-point, among the states within 0.1 eV of the edge.", "Spin–orbit coupling on its heavy atoms can change the masses markedly.", "Coordinates of k are in the reciprocal axes of the conventional cell.", "The remaining notes are on the crystal's structure and ground state.", "The gap of a halide in r²SCAN+rVV10 is typically 25 to 35% too narrow, by our tests."], "structure": {"cell": {"a": 4.258, "c": 19.942}, "sites": [["Ac", "3a", 0, 0, 0], ["H", "3a", 0, 0, 0.3342], ["Br", "3a", 0, 0, 0.7675], ["Cl", "3a", 0, 0, 0.5786]], "relaxed_in": "r²SCAN+rVV10", "starting_structure": "a calculated one from the Alexandria database"}, "values": {"electron_mass_mₑ": 0.82, "electron_masses_by_direction_mₑ": {"in the ab plane": 0.69, "along c": 1.3}, "electron_density_of_states_mass_mₑ": 0.83, "effective_density_of_conduction_states_at_300_K_per_cm3": 1.9e+19, "conduction_bottom_at": "zone-boundary point k = (0, 0, 1.5)", "distance_to_the_next_conduction_band_eV": 0.46, "hole_mass_mₑ": 3.0, "hole_masses_by_direction_mₑ": {"in the ab plane": 2.7, "along c": 4.0}, "hole_density_of_states_mass_mₑ": 9.9, "effective_density_of_valence_states_at_300_K_per_cm3": 7.8e+20, "valence_top_at": "near k = (0, 0.22, 0.22)", "distance_to_the_next_valence_band_eV": 0.53}, "ground_state": {"method": "r²SCAN+rVV10", "program": "dft", "energy_above_hull_meV_per_atom": 9, "magnetic_order": "none"}, "run_times": {"this_property": ["r²SCAN+rVV10 single point with band energies, 6 runs (4 atoms, 108 k-points): from 7 s (bands at 1 k-point) to 27 s (bands at 320 k-points) on 4 vCPUs (AMD EPYC), summing to 1.7 min.", "BoltzTraP2, band interpolation and Boltzmann transport (4 atoms, 2 bands, 545 irreducible k-points): 7 s on 4 vCPUs (Intel Xeon).", "Together these used 7.2 vCPU-minutes."]}}